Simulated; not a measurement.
{"formula": "CuInO2", "space_group": "P6_3/mmc", "property": "Seebeck coefficient against doping and temperature", "of": {"carriers": "holes"}, "method": {"name": "Boltzmann equation at a constant relaxation time, on HSE06's bands with spin–orbit coupling, as our own script fitted them to its levels and r²SCAN's", "program": "The DFT code and BoltzTraP2 26.3.1", "known_error": "In our tests on 16 doped crystals with gaps under 1 eV in r²SCAN, it missed 66 measured coefficients by 20 μV/K in the median, and nine in ten by under 70. Our checks add no k-points between the lines that a note describes, so a value can occasionally be off by several times what they show, above all where many bands cross near an edge, as in a supercell."}, "notes": ["Each mass is that of one parabolic band with as many holes and the same conductivity or Seebeck coefficient.", "The values without an axis are for grains of all orientations side by side.", "While one sign of carrier conducts, the coefficient depends on how the relaxation time changes with energy, and not on its length. The second set of values has scattering in proportion to the density of states, which in doped crystals missed measurements by more, nearly always falling short, and sometimes had the wrong sign.", "Doping only moves the Fermi level in the static crystal's bands, which is crude at 10²¹ per cm³. Phonon drag and polarons are left out, and whether the crystal can be so doped or so heated isn't calculated.", "The remaining notes are on the crystal's structure and ground state.", "r²SCAN binds monovalent Cu in oxides too weakly against divalent Cu and the metal, by about 0.1 eV for each Cu atom in our test against measurement. So it makes Cu₂O unstable against CuO and Cu, though the real one is stable.", "r²SCAN puts Cu's and Ag's filled d levels too high, so such a compound's gap is typically 0.8 to 1.5 eV too narrow, and can close."], "caution": "Some of these results are doubtful; see the notes after them.", "values": {"net_doping_per_cm3": [1e+18, 1e+19, 1e+20, 1e+21], "seebeck_coefficient_microvolt_per_K": {"300 K": [764, 565, 367, 169], "600 K": [831, 632, 434, 237], "900 K": [867, 669, 470, 272]}, "seebeck_coefficient_with_scattering_by_density_of_states_microvolt_per_K": {"300 K": [745, 547, 348, 148], "600 K": [824, 625, 427, 235], "900 K": [866, 690, 492, 299]}, "seebeck_coefficient_by_axis_microvolt_per_K": {"a": {"300 K": [766, 567, 369, 170], "600 K": [832, 633, 435, 238], "900 K": [868, 670, 472, 274]}, "c": {"300 K": [743, 545, 348, 160], "600 K": [819, 621, 423, null], "900 K": [null, null, null, null]}}, "conductivity_over_relaxation_time_1e18_per_ohm_m_s": {"300 K": [0.0099, 0.099, 1.0, 10], "600 K": [0.01, 0.1, 1.0, 11], "900 K": [0.011, 0.11, 1.1, 11]}, "conductivity_over_relaxation_time_by_axis_1e18_per_ohm_m_s": {"a": {"300 K": [0.014, 0.14, 1.4, 14], "600 K": [0.014, 0.14, 1.4, 14], "900 K": [0.015, 0.15, 1.5, 15]}, "c": {"300 K": [0.0028, 0.028, 0.28, 2.7], "600 K": [0.0026, 0.026, 0.26, null], "900 K": [null, null, null, null]}}, "undoped_seebeck_coefficient_microvolt_per_K": {"900 K": -618}, "undoped_seebeck_coefficient_with_scattering_by_density_of_states_microvolt_per_K": {"900 K": -912}, "undoped_seebeck_coefficient_by_axis_microvolt_per_K": {"a": {"900 K": -532}, "c": {"900 K": -863}}, "undoped_conductivity_over_relaxation_time_1e18_per_ohm_m_s": {"900 K": 0.00046}, "undoped_conductivity_over_relaxation_time_by_axis_1e18_per_ohm_m_s": {"a": {"900 K": 0.00051}, "c": {"900 K": 0.00036}}, "undoped_carriers_of_each_sign_per_cm3": {"900 K": 6600000000000000.0}, "fermi_level_below_the_valence_band_top_eV": {"300 K": [-0.17, -0.11, -0.05, 0.03], "600 K": [-0.38, -0.26, -0.14, -0.01], "900 K": [-0.61, -0.43, -0.25, -0.06]}, "conductivity_mass_in_electron_masses": {"300 K": [2.8, 2.8, 2.8, 2.7], "600 K": [2.7, 2.7, 2.7, 2.7], "900 K": [2.6, 2.6, 2.6, 2.6]}, "seebeck_mass_in_electron_masses": {"300 K": [8.1, 8.1, 8.0, 7.3], "600 K": [6.8, 6.8, 6.8, 6.6], "900 K": [6.0, 6.0, 6.0, 5.9]}, "highest_power_factor_over_relaxation_time_1e10_W_per_m_K2_s": {"300 K": 30, "600 K": 59, "900 K": 79}, "doping_at_that_power_factor_per_cm3": {"300 K": 1e+21, "600 K": 1e+21, "900 K": 1e+21}, "seebeck_coefficient_at_that_power_factor_microvolt_per_K": {"300 K": 169, "600 K": 237, "900 K": 272}, "gap_of_these_bands_eV": 1.68}, "structure": {"cell": {"a": 3.307, "c": 11.545}, "sites": [["Cu", "2c", "1/3", "2/3", 0.25], ["In", "2a", 0, 0, 0], ["O", "4f", "1/3", "2/3", 0.0916]], "relaxed_in": "r²SCAN", "starting_structure": "a calculated one from the Open Quantum Materials Database"}, "ground_state": {"method": "r²SCAN", "program": "dft", "energy_above_hull_meV_per_atom": 21, "magnetic_order": "none"}, "notes_on_the_results": {"notes": ["The bands are r²SCAN's, corrected by a fit to HSE06's own levels at 42 k-points. Near the edges the fit misses a point that is left out of it by about 5 meV, on average.", "The bands have a gap of 1.68 eV, against a gap of 0.67 eV in r²SCAN with spin–orbit coupling.", "Within 0.3 eV of their top, the valence bands have maxima at H (2 valleys, shared by 2 bands). Valleys with a barrier of under 15 meV between them count as one. Where two bands cross, the interpolation can make the crossing look like a valley.", "The sums count the calculated bands' states within 1.2 eV of the band edges, with BoltzTraP2's limit on the Fermi function's argument (fd._FD_XMAX) set to 60. For the second set, our script finds the mean squared velocity at each energy in bins of 0.005 meV, on up to eight randomly shifted k-meshes.", "BoltzTraP2 interpolated the bands from 210 k-points that symmetry leaves distinct, and misses further points near the edges by about 1 meV. The crystal's lattice planes lie up to 11.5 Å apart, so each k-point near a band edge was put on a line of 16 across the zone, at right angles to those planes. As a check, the sums were repeated with lines of half as many, and with a Fourier series that is smoother from one line to the next, each time with other random shifts. That changes the given tables of Seebeck coefficients and conductivities by 5% or less, with a coefficient's size taken as at least 86 μV/K and at most 500. Any that it changes by over 5%, or doesn't give, is null, as is an axis's coefficient wherever its conductivity is. So is any mass or power factor that rests on one, or itself changes by over 10%, or whose best doping isn't settled.", "At 900 K and light doping, the undoped crystal's own electrons and holes shrink the second set's values. Those values then hang on the gap.", "The undoped values hang on the gap, and the coefficient above all on the assumption that electrons and holes have the same relaxation time. At 900 K they hold only for a perfect crystal, since a real one's defects can outnumber so few carriers. At 300 and 600 K so few carriers cross the gap that they aren't given.", "The highest power factor is sought among the dopings of 10¹⁷ to 10²¹ per cm³ that give the coefficient the carriers' own sign, and leave the Fermi level within 0.5 eV of the gap. At 300, 600 and 900 K it is still rising at one of those limits."]}, "run_times": {"this_property": ["r²SCAN+SOC single point with band energies, 2 runs (8 atoms, 243 k-points): 9 s (bands at 48 k-points) and 22 s (bands at 117 k-points) on 16 vCPUs (Intel Xeon).", "r²SCAN+SOC single point with band energies, 2 runs (8 atoms, 243 k-points): 20 s (bands at 7 k-points) and 21 s (bands at 10 k-points) on 4 vCPUs (Intel Xeon).", "Gaussian-process model of a hybrid's correction to the bands, 3 runs: 1 to 2 s each on 4 vCPUs (AMD EPYC), summing to 5 s.", "HSE06+SOC single point with band energies, 2 runs (8 atoms, 50 k-points, light settings): 89 s (bands at 18 k-points) and 90 s (bands at 14 k-points) on 16 vCPUs (Intel Xeon).", "r²SCAN+SOC single point with band energies (8 atoms, 243 k-points, bands at 110 k-points): 50 s on 16 vCPUs (Intel Xeon).", "BoltzTraP2, band interpolation and Boltzmann transport, 3 runs (8 atoms, 6 bands): from 12 s (122 irreducible k-points) to 15 s (210 irreducible k-points) on 4 vCPUs (AMD EPYC), summing to 41 s.", "BoltzTraP2, band interpolation and search for valleys (8 atoms, 6 bands, 106 irreducible k-points): 4 s on 4 vCPUs (AMD EPYC).", "Together these used 75 vCPU-minutes."]}}